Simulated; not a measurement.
{"formula": "PrV2Al20", "space_group": "Fd-3m", "property": "vacancy", "of": {"defect": "V vacancy", "charge": 0}, "method": {"name": "r²SCAN supercell, relaxed in a fixed cell", "program": "our DFT code", "known_error": "In 25 pure metals the vacancy's energy was 0.3 eV from the measured one on average and up to 1.1 eV off; no alloy or metallic compound was checked, and of magnetic compounds only two oxides, whose O vacancies were 0.3 and 0.9 eV too high."}, "notes": ["It is in a supercell of 92 atoms that repeats every 10.2 Å.", "The 4f electrons of Pr are held in the core, so their moments are left out, and their number can't change beside a vacancy.", "In the compound the chemical potential of V is at most its element's, and wherever it is lower, the vacancy costs less by as much.", "The remaining notes are on the crystal's structure and ground state.", "Pr is calculated as trivalent, with its 4f electrons held in the core, so their moment and levels are left out. Its PAW file is pslibrary's, regenerated with an added f projector that was set by agreement with VASP."], "values": {"formation_energy_with_its_atom_put_in_its_element_eV": 2.0, "the_same_with_no_atom_moved_eV": 2.27, "element_as": "bcc V (space group Im-3m)", "change_of_net_moment_without_4f_moments_muB": 0.0}, "structure": {"origin_choice": 2, "cell": {"a": 14.465}, "sites": [["Pr", "8a", 0.125, 0.125, 0.125], ["V", "16d", 0.5, 0.5, 0.5], ["Al", "16c", 0, 0, 0], ["Al", "48f", 0.4872, 0.125, 0.125], ["Al", "96g", 0.0584, 0.0584, 0.3269]], "relaxed_in": "r²SCAN", "starting_structure": "a calculated one from the Materials Project"}, "ground_state": {"method": "r²SCAN", "program": "our DFT code", "energy_above_hull_meV_per_atom": 0, "magnetic_order_without_4f_moments": "none"}, "notes_on_the_results": {"notes": ["Relaxing moves the nearest atoms: 12 Al by 0.05 Å inwards on average.", "A learned potential (PET-OMat) gave DFT its first guess, and found no other low minimum by pushing the atoms around this vacancy."]}, "run_times": {"this_property": ["The learned potential PET-OMat, relaxations of a supercell with a vacancy (91 atoms, 1 defect position): 25 s on 16 vCPUs (Intel Xeon).", "Our DFT code, r²SCAN relaxation in a fixed cell, 2 runs (18 k-points, 4 steps): 27 s (92 atoms) and 29 s (91 atoms) on 16 vCPUs (Intel Xeon).", "Our DFT code, r²SCAN single point, 5 runs: from 28 s (46 atoms, 192 k-points) to 64 s (91 atoms, 18 k-points, spin-polarised) on 16 vCPUs, summing to 3.5 min.", "Our DFT code, r²SCAN single point (46 atoms, 36 k-points): 42 s on 4 vCPUs (Intel Xeon).", "Together these used 80 vCPU-minutes.", "Its runs, timed or not, include those on the perfect crystal, but not any shared ones behind its element's energy."]}}